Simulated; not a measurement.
{"formula": "KMnScTe3", "space_group": "Cmcm", "property": "orbital make-up of the electronic states", "method": {"name": "r²SCAN+rVV10, with Löwdin's projections of the states", "program": "our DFT code", "known_error": "In our tests on 61 crystals, our DFT code and VASP agreed within 0.05 eV on a centre and 1 point on a share nine times in ten, but another choice of orbitals often changes a share by 10 to 60% of itself, and typically moves a centre by 0.1 eV, or by 0.3 for an early metal's d and 0.7 for a metal's p."}, "notes": ["Our DFT code projects the states on free atoms' orbitals, made orthogonal by Löwdin's method, and our own script averages over energy, so counts and shares are approximate.", "A shell's centre is the mean energy of the middle 80% of its filled states, over all its element's atoms, and its marks are the means around their 10% and 90% points. Its count includes its share of the bonds, so a formally empty shell has one too.", "Energies are from the valence-band top, and states are counted down to −12 eV, or −17 for K 3p, Sc 3d, Te 5s and Te 5p. A shell may have gaps between its marks, so its centre is a mean and needn't be a level. Weight in a distant band can pull a mark far out, and the centre too.", "The shares of the highest filled and the lowest empty state are means over any states that are degenerate with them. Those within 0.3 eV can differ, since a flatter band nearby can outweigh that state.", "The rest of the states lies in shells that aren't named, such as most elements' outer s, or in no orbital, as between the atoms. Most metals' empty p shells aren't projected on, so their neighbours' counts and shares take in part of that weight.", "The d shell of Sc is wide enough to take in part of the neighbours' states, so its weight in the filled states can be too high.", "These states are calculated without spin–orbit coupling, which would split Te 5p.", "The remaining notes are on the crystal's structure and ground state.", "Without a U, the gap in r²SCAN+rVV10 of a compound with moments on an open d shell can be several times too narrow.", "With spin–orbit coupling a gap in r²SCAN+rVV10 is usually too narrow, so it needn't be nearer the real one than the gap without.", "r²SCAN+rVV10 can choose the wrong magnetic order, or give one to a crystal that really has none."], "caution": "The crystal's structure or ground state is in some doubt; see the notes after the results.", "values": {"filled_shells": {"K 3p": {"electrons_per_atom": 6.0, "centre_eV": -14.0, "lower_mark_eV": -14.1, "upper_mark_eV": -13.9}, "Mn 3d": {"electrons_per_atom": 5.5, "centre_eV": -2.9, "lower_mark_eV": -3.8, "upper_mark_eV": -1.0}, "Sc 3d": {"electrons_per_atom": 1.7, "centre_eV": -1.97, "lower_mark_eV": null, "upper_mark_eV": -0.7}, "Te 5s": {"electrons_per_atom": 1.8, "centre_eV": -10.54, "lower_mark_eV": -11.2, "upper_mark_eV": -8.8}, "Te 5p": {"electrons_per_atom": 4.8, "centre_eV": -2.07, "lower_mark_eV": -3.8, "upper_mark_eV": -0.6}}, "shares_within_0.3_eV_of_the_valence_band_top_percent": {"Te 5p": 74, "Mn 3d": 17, "Sc 3d": 6, "the rest": 3}, "shares_within_0.3_eV_of_the_conduction_band_bottom_percent": {"Sc 3d": 60, "Mn 3d": 26, "Te 5p": 6, "the rest": 7}, "shares_of_the_highest_filled_state_percent": {"Te 5p": 73, "Mn 3d": 21, "Sc 3d": 3, "the rest": 2}, "shares_of_the_lowest_empty_state_percent": {"Sc 3d": 68, "Mn 3d": 21, "Te 5p": 6, "the rest": 6}}, "structure": {"cell": {"a": 4.251, "b": 15.453, "c": 11.229}, "sites": [["K", "4c", 0, 0.2484, 0.25], ["Mn", "4c", 0, 0.5368, 0.25], ["Sc", "4a", 0, 0, 0], ["Te", "4c", 0, 0.9297, 0.25], ["Te", "8f", 0, 0.3716, 0.5495]], "relaxed_in": "r²SCAN+rVV10", "starting_structure": "a calculated one from the Alexandria database"}, "ground_state": {"method": "r²SCAN+rVV10", "program": "our DFT code", "energy_above_hull_meV_per_atom": 0, "magnetic_order": "antiferromagnetic"}, "notes_on_the_results": {"notes": ["Part of Sc 3d lies far down, among the s bands, which pull its lower mark down to −6.4 eV, so that isn't given as a value.", "The highest energy at which K 3p holds most of the states is −13.91 eV, and the next band begins 2.30 eV above that.", "The remaining notes are on the crystal's structure and ground state.", "The ground state's band edges weren't searched for again with spin–orbit coupling, so its gap with that may be too wide."]}, "run_times": {"this_property": ["Our DFT code, r²SCAN+rVV10 single point with density of states (24 atoms, 36 k-points, 245-point k-mesh for the density of states, spin-polarised): 72 s on 16 vCPUs (AMD EPYC)."]}}